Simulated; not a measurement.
{"formula": "MnAl2O4", "space_group": "Fd-3m", "property": "the elastic constants, and the bulk, shear and Young's moduli", "method": {"name": "small strains, starting from the crystal as relaxed in rVV10", "program": "VASP 6.6.1", "run_in": "rVV10", "as_run": ["VASP strained the relaxed crystal, in rVV10."], "in_general": "The cell is strained slightly along each independent direction, its atoms are relaxed, and the elastic constants are read from the stresses, in the ground state's own method and magnetic order. The moduli are Hill's means for a dense polycrystal at 0 K. They say how a perfect crystal gives at first, and nothing of when it yields or breaks. Our DFT code, VASP or ABINIT gives the forces and stresses, and our own scripts fit the constants to them. Outside our DFT code they also relax the atoms, and they correct VASP's stress for its cutoff."}, "notes": ["VASP strained the relaxed crystal, in rVV10."], "values": {"bulk_modulus_in_GPa": 180, "shear_modulus_in_GPa": 74, "Young's_modulus_in_GPa": 196}, "structure": {"origin_choice": 2, "cell": {"a": 8.291}, "sites": [["Mn", "8a", 0.125, 0.125, 0.125], ["Al", "16d", 0.5, 0.5, 0.5], ["O", "32e", 0.2661, 0.2661, 0.2661]], "relaxed_in": "rVV10", "starting_structure": "a calculated one from the Materials Project"}, "notes_on_the_results": {"notes": ["Elastic constants in GPa (atoms relaxed under strains of about 1%): C₁₁ = 253, C₁₂ = 144, C₄₄ = 90.9.", "A polycrystal, by Hill's mean: bulk modulus 180 GPa, shear modulus 74.2 GPa, Young's modulus 196 GPa, Poisson's ratio 0.32."]}, "run_times": {"this_calculation": ["The learned potential PET-OMat, finite-difference Hessian to precondition DFT's relaxation, 3 runs (14 atoms): 13 to 14 s each on 4 vCPUs (AMD EPYC), summing to 40 s.", "VASP, rVV10 relaxation in a fixed cell for the elastic constants, 3 runs (14 atoms, 5×5×5 k-mesh, spin-polarised): from 1.9 min (2 steps) to 5.9 min (3 steps) on 16 vCPUs (AMD EPYC), summing to 14 min.", "Together these used 3.7 vCPU-hours."]}}